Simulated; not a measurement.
{"formula": "C8H8O4F2", "space_group": "P-1", "property": "relaxed structure and formation energy", "method": {"name": "r²SCAN+rVV10", "program": "dft", "known_error": "On molecular and organic crystals with hydrogen in our tests, none with a Hubbard U, it put 14 formation energies 0.1 eV per atom below their measured enthalpies, and made volumes 5% too small, on average. Its competing phases and elements may have used any of our builds. Put on one zero, their energies agreed within 0.13 meV per atom in nine of ten, but about one magnetic run in fifty ended in another state."}, "notes": ["The hull is built from a list of measured and predicted phases of these elements, in the same method. Most of those were relaxed by a learned potential and then loosely by DFT, which in a few left the potential's cell as it was.", "The formation energy leaves out zero-point energy, which matters with so much hydrogen.", "The cohesive energy is relative to free atoms, and not to free molecules.", "An organic compound can lie far above the hull and still keep, since its bonds change only over high barriers.", "A label such as C1 counts that element's sites, in the structure's order.", "The formation energy is relative to graphite, H₂ molecules, O₂ molecules and F₂ molecules.", "Our list of phases has no other structure of this formula, so none was compared.", "In a crystal of molecules, the gap in r²SCAN+rVV10 was typically 35 to 45% narrower than by G₀W₀ in our tests."], "values": {"formation_energy_eV_per_atom": -0.555, "energy_above_hull_meV_per_atom": 305, "cohesive_energy_eV_per_atom": 4.81, "band_gap_eV": 2.47, "gap_is_direct": false, "least_direct_gap_eV": 2.5, "density_g_per_cm3": 1.74, "volume_Å3_per_atom": 8.92, "magnetic_order": "none", "dimensions_of_bonding": 0, "is_polar": false, "nearest_neighbours_Å": {"C–H": 1.08, "C–O": 1.21, "C–C": 1.34, "C–F": 1.34}, "neighbours": {"C1": "1 H at 1.08 Å and 2 C at 1.34 and 1.43 Å (C–C–C 123°)", "C2": "3 H at 1.09 Å and 1 O at 1.45 Å", "C3": "2 C at 1.34 and 1.47 Å and 1 F at 1.34 Å", "C4": "2 O at 1.21 and 1.33 Å (125° apart) and 1 C at 1.47 Å", "H1, H2, H3 and H4": "1 C at 1.08 to 1.09 Å", "O1": "1 C at 1.21 Å", "O2": "2 C at 1.33 and 1.45 Å (115° apart)", "F": "1 C at 1.34 Å"}, "lowest_mixture_of_other_formulas": [{"formula": "(H3O)F", "space_group": "Pnma", "share_of_atoms": 0.455, "formation_energy_eV_per_atom": -1.363, "structure_is_from": "the Materials Project"}, {"formula": "C", "share_of_atoms": 0.341}, {"formula": "H2O", "space_group": "R-3", "share_of_atoms": 0.136, "formation_energy_eV_per_atom": -1.067, "structure_is_from": "the Materials Project"}, {"formula": "CO2", "space_group": "Pa-3", "share_of_atoms": 0.068, "formation_energy_eV_per_atom": -1.384, "structure_is_from": "the Materials Project"}], "energy_above_that_mixture_meV_per_atom": 305}, "measured": ["Measured at 301 K: a = 5.657 Å, b = 6.515 Å, c = 6.584 Å, α = 102.96°, β = 109.45° and γ = 96.62° (Sharma et al., Chemical communications (Cambridge, England), 2023; COD 7131812). The relaxed volume is 10.0% smaller. In the measured cell, the relaxed fractional coordinates put every atom but H within 0.09 Å of its measured place, and every H within 0.26 Å. A measured place of H is often rough, above all where it was found with X-rays, which hardly see H and put it too near the atom that it is bonded to.", "Measured: volume 9.92 Å³/atom (301 K, diffraction)."], "structure": {"cell": {"a": 5.5, "b": 6.356, "c": 6.176, "alpha": 104.88, "beta": 106.74, "gamma": 95.74}, "sites": [["C", "2i", 0.0589, 0.4128, 0.033], ["C", "2i", 0.167, 0.8261, 0.5889], ["C", "2i", 0.3103, 0.4423, 0.1581], ["C", "2i", 0.439, 0.2651, 0.2257], ["H", "2i", -0.0281, 0.7353, 0.4873], ["H", "2i", 0.0542, 0.7524, 0.0186], ["H", "2i", 0.1686, 0.953, 0.7463], ["H", "2i", 0.2546, 0.9001, 0.4818], ["O", "2i", 0.3262, 0.0771, 0.1815], ["O", "2i", 0.309, 0.6621, 0.6602], ["F", "2i", 0.4647, 0.6416, 0.2283]], "relaxed_in": "r²SCAN+rVV10", "before_relaxation": {"source": "a measured one from the Crystallography Open Database", "space_group": "P-1", "cell": {"a": 5.657, "b": 6.515, "c": 6.584, "alpha": 102.96, "beta": 109.45, "gamma": 96.62}, "sites": [["C", "2i", 0.0596, 0.4147, 0.0334], ["C", "2i", 0.1787, 0.8222, 0.5901], ["C", "2i", 0.3064, 0.4421, 0.1547], ["C", "2i", 0.4325, 0.2682, 0.2237], ["H", "2i", 0.0032, 0.7548, 0.4994], ["H", "2i", 0.0424, 0.7221, 0.0111], ["H", "2i", 0.1858, 0.9301, 0.7193], ["H", "2i", 0.255, 0.8881, 0.504], ["O", "2i", 0.3181, 0.0878, 0.18], ["O", "2i", 0.3175, 0.6616, 0.662], ["F", "2i", 0.4633, 0.6363, 0.2238]]}}, "notes_on_the_results": {"notes": ["DFT reaches this structure both by itself and after a learned potential has taken the relaxation's first steps. No distortion of lower symmetry was looked for, except any that an order of spins or orbitals brings, so the crystal may be unstable against one.", "Its volume ends 10% smaller and its cell's c ends 6% shorter than in the measured structure from which it began. The calculation leaves out thermal and zero-point expansion.", "The strongest bonds, judged by their lengths, form separate C₈H₈O₄F₂ groups, and the shortest contact between those is H–O at 2.23 Å. Between atoms other than H it is C–F at 2.95 Å.", "No moments survive from a start with parallel spins.", "The band gap is indirect, from the zone-boundary point k = (0, 0.5, 0) to Γ. The least direct gap lies at Γ. Here k is in the reciprocal axes of the conventional cell."]}, "run_times": {"relaxation_and_ground_state": ["The learned potential PET-MAD, first guess at the structure, which DFT may not use (22 atoms): 18 s on 4 vCPUs (AMD EPYC).", "r²SCAN+rVV10 single point, 2 runs (22 atoms, 48 k-points, spin-polarised): 7 s each on 16 vCPUs (AMD EPYC).", "r²SCAN+rVV10 relaxation, 5 runs (22 atoms): from 7 s (48 k-points, 2 steps) to 13 s (48 k-points, 14 steps) on 16 vCPUs (AMD EPYC), summing to 52 s.", "r²SCAN+rVV10 single point with band energies, 2 runs (22 atoms, 48 k-points): 6 s (bands at 14 k-points) and 9 s (bands at 149 k-points) on 16 vCPUs (AMD EPYC).", "Together these used 23 vCPU-minutes."]}}